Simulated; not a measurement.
{"formula": "Sc6HfS8", "space_group": "Fm-3m", "property": "relaxed structure and formation energy", "method": {"name": "r²SCAN", "program": "dft", "known_error": "On compounds other than oxides and halides in our tests, it missed measured formation enthalpies by 0.06 eV per atom and volumes by 1.6% on average. Its competing phases and elements may have used any of our builds. Put on one zero, their energies agreed within 0.13 meV per atom in nine of ten, but about one magnetic run in fifty ended in another state."}, "notes": ["A learned potential took the relaxation's first steps, and DFT finished it. No distortion of lower symmetry was looked for, except any that an order of spins or orbitals brings, so the crystal may be unstable against one.", "The values with spin–orbit coupling rest on a further run, with no atom moved. All the others leave it out.", "The hull is built from a list of measured and predicted phases of these elements, in the same method. Most of those were relaxed by a learned potential and then loosely by DFT, which in a few left the potential's cell as it was.", "In our tests the cohesive energies of 22 transition metals missed by 0.4 eV per atom on average, and a compound carries its elements' errors in proportion.", "The states at the Fermi level are averaged over about 0.1 eV.", "A label such as S1 counts that element's sites, in the structure's order.", "The formation energy is relative to hcp Sc (ferromagnetic in r²SCAN, unlike the real metal; the moments lower that metal by about 40 meV per Sc atom), hcp Hf and orthorhombic S₈.", "Our list of phases has no other structure of this formula, so none was compared."], "values": {"formation_energy_eV_per_atom": -2.095, "energy_above_hull_meV_per_atom": 35, "cohesive_energy_eV_per_atom": 5.71, "band_gap_eV": 0.0, "states_at_fermi_level_per_eV_per_atom": 0.48, "unenhanced_sommerfeld_coefficient_mJ_per_K2_per_mol_of_atoms": 1.13, "density_g_per_cm3": 4.2, "volume_Å3_per_atom": 18.57, "magnetic_order": "none", "formation_energy_with_spin_orbit_eV_per_atom": -2.095, "band_gap_with_spin_orbit_eV": 0.0, "states_at_fermi_level_with_spin_orbit_per_eV_per_atom": 0.48, "dimensions_of_bonding": 3, "is_polar": false, "nearest_neighbours_Å": {"Sc–S": 2.59, "Hf–S": 2.6}, "neighbours": {"Sc": "6 S at 2.59 Å [ScS₆ octahedron]", "Hf": "6 S at 2.60 Å [HfS₆ octahedron]", "S1": "6 Sc at 2.59 Å", "S2": "4 Sc at 2.59 Å and 1 Hf at 2.60 Å"}, "shortest_distances_of_other_pairs_Å": {"Sc–Sc": 3.67, "Sc–Hf": 3.67}, "lowest_mixture_of_other_formulas": [{"formula": "Sc5S6", "space_group": "C2/m", "share_of_atoms": 0.733, "formation_energy_eV_per_atom": -2.213, "structure_is_from": "Alexandria"}, {"formula": "HfS", "space_group": "P-6m2", "share_of_atoms": 0.133, "formation_energy_eV_per_atom": -1.689, "structure_is_from": "the Materials Project"}, {"formula": "ScS", "space_group": "P6_3/mmc", "share_of_atoms": 0.133, "formation_energy_eV_per_atom": -2.123, "structure_is_by_analogy": true}], "energy_above_that_mixture_meV_per_atom": 35}, "structure": {"cell": {"a": 10.366}, "sites": [["Sc", "24d", 0, 0.25, 0.25], ["Hf", "4a", 0, 0, 0], ["S", "8c", 0.25, 0.25, 0.25], ["S", "24e", 0.2504, 0, 0]], "relaxed_in": "r²SCAN", "before_relaxation": {"source": "a calculated one from the Alexandria database", "space_group": "Fm-3m", "cell": {"a": 10.383}, "sites": [["Sc", "24d", 0, 0.25, 0.25], ["Hf", "4a", 0, 0, 0], ["S", "8c", 0.25, 0.25, 0.25], ["S", "24e", 0.2513, 0, 0]]}}, "notes_on_the_results": {"notes": ["Through its 6 S, Sc shares edges with 8 Sc and 2 Hf, and corners with 6 Sc (Sc–S–Sc 180°). Through its 6 S, Hf shares edges with 12 Sc.", "No lower state came from starting with parallel spins."]}, "run_times": {"relaxation_and_ground_state": ["The learned potential PET-MAD, first guess at the structure, which DFT may not use (15 atoms): 17 s on 4 vCPUs (Intel Xeon).", "r²SCAN single point, 5 runs (15 atoms): from 8 s (5×5×5 k-mesh, light settings) to 12 s (5×5×5 k-mesh, spin-polarised, light settings) on 4 vCPUs, summing to 49 s.", "r²SCAN relaxation (15 atoms, 5×5×5 k-mesh, 5 steps): 11 s on 4 vCPUs (AMD EPYC).", "r²SCAN single point with band energies (15 atoms, 6×6×6 k-mesh, bands at 47 k-points): 9 s on 16 vCPUs (AMD EPYC).", "r²SCAN single point with density of states (15 atoms, 4×4×4 k-mesh, 8×8×8 k-mesh for the density of states): 13 s on 4 vCPUs (AMD EPYC).", "r²SCAN+SOC single point with density of states (15 atoms, 4×4×4 k-mesh, 8×8×8 k-mesh for the density of states): 11 s on 16 vCPUs (AMD EPYC).", "Together these used 11 vCPU-minutes."]}}